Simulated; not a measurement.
{"formula": "NiTeF2", "space_group": "P2/c", "property": "magnetic ground state among collinear orders", "method": {"name": "r²SCAN+rVV10", "program": "dft", "known_error": "On oxides and halides that come out as metals without a U in our tests, it told rightly whether a magnet has a net moment or is an antiferromagnet in 25 of 44, and gave moments to 32 of 38 that have no magnetic order. Its competing phases and elements may have used any of our builds. Put on one zero, their energies agreed within 0.13 meV per atom in nine of ten, but about one magnetic run in fifty ended in another state."}, "notes": ["The moments are spins alone, and a site's is that within a sphere whose radius is about 0.4 of its atom's shortest bond.", "The values with spin–orbit coupling rest on a further run, with no atom moved and the spins started along c. All the others leave it out.", "Moments that are too large can reverse the polarisation's sign, as they do in iron.", "In our tests, without rVV10, r²SCAN made most magnetic metals' net moments too large, a few by over half. A weak moment can be several times too large, and even a large one may not be real.", "Without a U, r²SCAN+rVV10 can turn an insulating oxide or halide with moments into a metal."], "caution": "Some of these results are doubtful; see the notes after them.", "values": {"magnetic_order": "ferromagnetic", "kind_of_order_is_decided_in_this_method": false, "net_moment_μB_per_formula_unit": 2.0, "magnetisation_T": 0.33, "site_moments_μB": {"Ni": 1.72, "F": 0.11}, "spin_polarisation_at_fermi_level_percent": -3, "with_spin_orbit": {"sizes_of_spin_moments_μB": {"Ni": 1.71}, "net_spin_moment_μB_per_formula_unit": 1.98}, "without_it_on_the_same_k_points": {"sizes_of_spin_moments_μB": {"Ni": 1.72}, "net_spin_moment_μB_per_formula_unit": 2.0}, "list_of_orders_from_another_structure_or_filling": [{"order": "spins opposed in none of the Ni–Ni pairs at 3.15 Å and all at 8.89 Å", "energy_meV_per_magnetic_atom": 0.0}, {"order": "parallel spins", "energy_meV_per_magnetic_atom": 0}, {"order": "spins opposed in 2/3 of the Ni–Ni pairs at 3.15 Å and half at 8.89 Å", "energy_meV_per_magnetic_atom": 2.3}, {"order": "spins opposed in 2/3 of the Ni–Ni pairs at 3.15 Å and none at 8.89 Å", "energy_meV_per_magnetic_atom": 2.6}]}, "structure": {"cell": {"a": 8.3, "b": 3.01, "c": 5.669, "beta": 96.09}, "sites": [["Ni", "2e", 0, 0.2485, 0.25], ["Te", "2f", 0.5, 0.0022, 0.25], ["F", "4g", 0.112, 0.2522, 0.9365]], "relaxed_in": "r²SCAN+rVV10", "starting_structure": "a calculated one from the Alexandria database"}, "ground_state": {"method": "r²SCAN+rVV10", "program": "dft", "energy_above_hull_meV_per_atom": 169}, "notes_on_the_results": {"notes": ["By their coarse meshes of k-points, the list's energies can be several meV off.", "The runs in the list of orders had another structure, spin state or filling of the orbitals than the ground state, so their energies don't measure the coupling of its spins.", "The polarisation is averaged over about 0.1 eV, and is negative since it favours the minority spin.", "The crystal's relaxation began in space group R-3m with 4 atoms in the primitive cell, and didn't keep that symmetry.", "The magnetic order is undecided, since the lowest states are too close to rank with confidence. One of them has opposed spins and no net moment, and the values are for another.", "This is the lowest state found from 13 collinear starts. The list's distances and energies, per Ni, are from rougher runs with fewer k-points, on one structure from earlier in the search, far from the final one. With the two compared states relaxed and with the full k-points, the best other state (spins opposed in 2/3 of the pairs at 3.15 Å and half at 8.89 Å) lies 1.3 meV per Ni higher. The list leaves out further states, from +2.7 up.", "Parallel spins gain 292 meV per Ni by a distortion that changes the crystal's symmetry, to which an opposed order led, and the comparison allows for that."]}}